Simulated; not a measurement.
{"material": "amorphous Pr₀.₇Al₀.₃O₁.₅ on 4H-SiC", "family": "amorphous insulators on GaN and silicon carbide", "design": {"channel": "4H-SiC", "host": "Pr", "guest": "Al", "share": 0.3, "nitrogen": 0}, "what": "one periodic stack of amorphous Pr₀.₇Al₀.₃O₁.₅ and 4H-SiC(0001), with two interfaces", "formula": "Al12Pr28C120H24O72Si120", "method": "Quenched from the melt with the learned potential PET-MAD, and partly relaxed in r²SCAN (our DFT code) with the channel's inner planes held. The barriers use this stack's line-up, HSE06 edges for the channel, and dielectric-dependent PBE0 edges for the vibrating glass. The channel is two mirrored halves, whose backs are capped with hydrogen and face each other across a gap.", "check_against_measurements": {"summary": "Barriers for holes were compared with 18 photoemission values from three groups, mostly of simple oxides on GaN. A change of insulator within one group's values was 0.63 eV off, against 1.03 eV for predicting no change, but among the metal oxides alone it was hardly better than predicting no change. Barriers for electrons failed the same check (1.6 eV off, no better than no change), and oxynitrides, the interface's own dipole and the other properties are unchecked.", "properties": {"barrier for holes": {"bar": "missed, with an error in a change of 0.63 eV, where 0.5 was allowed and predicting no change gives 1.03", "least_change_taken_as_resolved": "0.65 eV"}}, "failed": {"barrier for electrons": "an error in a change of 1.63 eV, against a bar of 0.50 and 1.60 for predicting no change"}}, "known_limit": "Against 12 measured cases on GaN and SiC, ten of this method's conduction edges were within about 0.8 eV, as often high as low. MgO's was about 3 eV too low, and that of an oxide of Al and Ti 1.5 eV too high. So a change in the barrier for electrons between insulators was no better than predicting none. Where our DFT code holds a lanthanide's 4f shell in the core, it uses pslibrary's PAW files with an added f projector. That projector was set by agreement with VASP, so a repeat in VASP isn't wholly independent.", "caveats": ["The learned potential treated Pr as La. DFT has Pr with its 4f shell in the core, so the edges leave out any 4f levels.", "By our own rule, a cell is partly crystallised if its cations' strongest Bragg peak is over half a perfect crystal's. Glassy ones have 0.15 to 0.4 of it, and some lie between.", "The hybrid's gaps of these glasses can miss those of real films by about 2 eV either way. Silica's is 9.9 eV against a measured 8.9 (Afanas'ev and Stesmans, 2000), and MgO's barriers on GaN are 2.3 eV for holes and 0.1 for electrons, against a measured 1.2 and 2.8 (Supardan and colleagues, 2019)."], "quench_ps": 13.8, "partly_crystallised": false, "strongest_bragg_peak_of_the_cations": 0.249, "barriers_ev": {"electrons": -0.022, "holes": 2.231}, "r2scan_gap_at_one_k_point_ev": 1.978, "largest_force_left_ev_angstrom": 0.176, "structure_from_learned_potential": {"lattice_angstrom": [[9.228, 5.328, 0.0], [-9.228, 5.328, 0.0], [0.0, 0.0, 47.585]], "sites_fractional": [["Si", 0.999, 0.4997, 0.5752], ["Si", 0.1682, 0.8356, 0.5724], ["Si", 0.0019, 1.0, 0.5772], ["Si", 0.1677, 0.3361, 0.5773], ["Si", 0.3319, 0.6655, 0.5745], ["Si", 0.3344, 0.166, 0.5768], ["Si", 0.4971, 0.4969, 0.5768], ["Si", 0.6668, 0.8329, 0.5765], ["Si", 0.5017, 0.0033, 0.5749], ["Si", 0.6655, 0.3354, 0.5763], ["Si", 0.8336, 0.6674, 0.5757], ["Si", 0.8346, 0.1659, 0.578], ["C", 0.166, 0.6654, 0.5617], ["C", 0.3356, 0.0022, 0.5619], ["C", 0.1677, 0.1684, 0.5638], ["C", 0.3333, 0.5, 0.5627], ["C", 0.5009, 0.8342, 0.5627], ["C", 0.4987, 0.3329, 0.5628], ["C", 0.6658, 0.6659, 0.5639], ["C", 0.8335, 0.9992, 0.5639], ["C", 0.6692, 0.1688, 0.5633], ["C", 0.8333, 0.5012, 0.5626], ["C", 0.9988, 0.8336, 0.562], ["C", 0.9998, 0.333, 0.5637], ["Si", 0.1663, 0.6658, 0.5223], ["Si", 0.3341, 0.0011, 0.5225], ["Si", 0.1669, 0.1672, 0.5237], ["Si", 0.3332, 0.4994, 0.523], ["Si", 0.5005, 0.8336, 0.5228], ["Si", 0.4994, 0.3331, 0.5232], ["Si", 0.6665, 0.6665, 0.5233], ["Si", 0.8333, 1.0, 0.5236], ["Si", 0.6675, 0.1672, 0.5233], ["Si", 0.8332, 0.5001, 0.5229], ["Si", 0.9991, 0.8335, 0.5226], ["Si", 0.9997, 0.3329, 0.5234], ["C", 0.1667, 0.5, 0.5099], ["C", 0.3333, 0.8333, 0.5099], ["C", 0.1667, 1.0, 0.5099], ["C", 0.3333, 0.3333, 0.5099], ["C", 0.5, 0.6667, 0.5099], ["C", 0.5, 0.1667, 0.5099], ["C", 0.6667, 0.5, 0.5099], ["C", 0.8333, 0.8333, 0.5099], ["C", 0.6667, 1.0, 0.5099], ["C", 0.8333, 0.3333, 0.5099], ["C", 0.0, 0.6667, 0.5099], ["C", 0.0, 0.1667, 0.5099], ["Si", 0.1667, 0.5, 0.4701], ["Si", 0.3333, 0.8333, 0.4701], ["Si", 0.1667, 1.0, 0.4701], ["Si", 0.3333, 0.3333, 0.4701], ["Si", 0.5, 0.6667, 0.4701], ["Si", 0.5, 0.1667, 0.4701], ["Si", 0.6667, 0.5, 0.4701], ["Si", 0.8333, 0.8333, 0.4701], ["Si", 0.6667, 1.0, 0.4701], ["Si", 0.8333, 0.3333, 0.4701], ["Si", 0.0, 0.6667, 0.4701], ["Si", 0.0, 0.1667, 0.4701], ["C", 0.1667, 0.6667, 0.4568], ["C", 0.3333, 0.0, 0.4568], ["C", 0.1667, 0.1667, 0.4568], ["C", 0.3333, 0.5, 0.4568], ["C", 0.5, 0.8333, 0.4568], ["C", 0.5, 0.3333, 0.4568], ["C", 0.6667, 0.6667, 0.4568], ["C", 0.8333, 0.0, 0.4568], ["C", 0.6667, 0.1667, 0.4568], ["C", 0.8333, 0.5, 0.4568], ["C", 0.0, 0.8333, 0.4568], ["C", 0.0, 0.3333, 0.4568], ["Si", 0.1667, 0.6667, 0.4171], ["Si", 0.3333, 0.0, 0.4171], ["Si", 0.1667, 0.1667, 0.4171], ["Si", 0.3333, 0.5, 0.4171], ["Si", 0.5, 0.8333, 0.4171], ["Si", 0.5, 0.3333, 0.4171], ["Si", 0.6667, 0.6667, 0.4171], ["Si", 0.8333, 0.0, 0.4171], ["Si", 0.6667, 0.1667, 0.4171], ["Si", 0.8333, 0.5, 0.4171], ["Si", 0.0, 0.8333, 0.4171], ["Si", 0.0, 0.3333, 0.4171], ["C", 1.0, 0.5, 0.404], ["C", 0.1667, 0.8333, 0.404], ["C", 0.0, 0.0, 0.404], ["C", 0.1667, 0.3333, 0.404], ["C", 0.3333, 0.6667, 0.404], ["C", 0.3333, 0.1667, 0.404], ["C", 0.5, 0.5, 0.404], ["C", 0.6667, 0.8333, 0.404], ["C", 0.5, 1.0, 0.404], ["C", 0.6667, 0.3333, 0.404], ["C", 0.8333, 0.6667, 0.404], ["C", 0.8333, 0.1667, 0.404], ["Si", 1.0, 0.5, 0.3642], ["Si", 0.1667, 0.8333, 0.3642], ["Si", 0.0, 0.0, 0.3642], ["Si", 0.1667, 0.3333, 0.3642], ["Si", 0.3333, 0.6667, 0.3642], ["Si", 0.3333, 0.1667, 0.3642], ["Si", 0.5, 0.5, 0.3642], ["Si", 0.6667, 0.8333, 0.3642], ["Si", 0.5, 1.0, 0.3642], ["Si", 0.6667, 0.3333, 0.3642], ["Si", 0.8333, 0.6667, 0.3642], ["Si", 0.8333, 0.1667, 0.3642], ["C", 0.1667, 0.6667, 0.351], ["C", 0.3333, 0.0, 0.351], ["C", 0.1667, 0.1667, 0.351], ["C", 0.3333, 0.5, 0.351], ["C", 0.5, 0.8333, 0.351], ["C", 0.5, 0.3333, 0.351], ["C", 0.6667, 0.6667, 0.351], ["C", 0.8333, 0.0, 0.351], ["C", 0.6667, 0.1667, 0.351], ["C", 0.8333, 0.5, 0.351], ["C", 0.0, 0.8333, 0.351], ["C", 0.0, 0.3333, 0.351], ["H", 0.1667, 0.6667, 0.3285], ["H", 0.3333, 0.0, 0.3285], ["H", 0.1667, 0.1667, 0.3285], ["H", 0.3333, 0.5, 0.3285], ["H", 0.5, 0.8333, 0.3285], ["H", 0.5, 0.3333, 0.3285], ["H", 0.6667, 0.6667, 0.3285], ["H", 0.8333, 0.0, 0.3285], ["H", 0.6667, 0.1667, 0.3285], ["H", 0.8333, 0.5, 0.3285], ["H", 0.0, 0.8333, 0.3285], ["H", 0.0, 0.3333, 0.3285], ["Si", 0.9952, 0.4951, 0.9996], ["Si", 0.1674, 0.835, 0.9984], ["Si", 0.9992, 0.9987, 0.0014], ["Si", 0.1701, 0.3415, 0.0014], ["Si", 0.333, 0.6665, 0.9986], ["Si", 0.3296, 0.1684, 0.9994], ["Si", 0.4978, 0.5005, 0.0016], ["Si", 0.6653, 0.8333, 0.002], ["Si", 0.5023, 0.0052, 0.9976], ["Si", 0.662, 0.3407, 0.0008], ["Si", 0.8323, 0.6684, 0.9992], ["Si", 0.841, 0.1655, 0.0008], ["C", 0.1653, 0.6657, 0.0115], ["C", 0.3344, 0.002, 0.012], ["C", 0.1639, 0.1688, 0.0131], ["C", 0.3352, 0.5052, 0.0143], ["C", 0.4979, 0.8359, 0.012], ["C", 0.4951, 0.3331, 0.0141], ["C", 0.6667, 0.6663, 0.0137], ["C", 0.8328, 0.9979, 0.0146], ["C", 0.6702, 0.1716, 0.0113], ["C", 0.8326, 0.5032, 0.0129], ["C", 0.0003, 0.8323, 0.0129], ["C", 0.001, 0.3344, 0.0141], ["Si", 0.1666, 0.6666, 0.0521], ["Si", 0.3337, 0.0002, 0.0522], ["Si", 0.1663, 0.167, 0.0529], ["Si", 0.3336, 0.5013, 0.0535], ["Si", 0.4989, 0.8338, 0.0525], ["Si", 0.4988, 0.3329, 0.0533], ["Si", 0.6671, 0.6665, 0.0533], ["Si", 0.8335, 0.9998, 0.0537], ["Si", 0.667, 0.1674, 0.0522], ["Si", 0.8335, 0.501, 0.0528], ["Si", 0.0001, 0.8327, 0.0528], ["Si", 0.0002, 0.3337, 0.0533], ["C", 0.1667, 0.5, 0.066], ["C", 0.3333, 0.8333, 0.066], ["C", 0.1667, 1.0, 0.066], ["C", 0.3333, 0.3333, 0.066], ["C", 0.5, 0.6667, 0.066], ["C", 0.5, 0.1667, 0.066], ["C", 0.6667, 0.5, 0.066], ["C", 0.8333, 0.8333, 0.066], ["C", 0.6667, 1.0, 0.066], ["C", 0.8333, 0.3333, 0.066], ["C", 0.0, 0.6667, 0.066], ["C", 0.0, 0.1667, 0.066], ["Si", 0.1667, 0.5, 0.1058], ["Si", 0.3333, 0.8333, 0.1058], ["Si", 0.1667, 1.0, 0.1058], ["Si", 0.3333, 0.3333, 0.1058], ["Si", 0.5, 0.6667, 0.1058], ["Si", 0.5, 0.1667, 0.1058], ["Si", 0.6667, 0.5, 0.1058], ["Si", 0.8333, 0.8333, 0.1058], ["Si", 0.6667, 1.0, 0.1058], ["Si", 0.8333, 0.3333, 0.1058], ["Si", 0.0, 0.6667, 0.1058], ["Si", 0.0, 0.1667, 0.1058], ["C", 0.1667, 0.6667, 0.1191], ["C", 0.3333, 0.0, 0.1191], ["C", 0.1667, 0.1667, 0.1191], ["C", 0.3333, 0.5, 0.1191], ["C", 0.5, 0.8333, 0.1191], ["C", 0.5, 0.3333, 0.1191], ["C", 0.6667, 0.6667, 0.1191], ["C", 0.8333, 0.0, 0.1191], ["C", 0.6667, 0.1667, 0.1191], ["C", 0.8333, 0.5, 0.1191], ["C", 0.0, 0.8333, 0.1191], ["C", 0.0, 0.3333, 0.1191], ["Si", 0.1667, 0.6667, 0.1587], ["Si", 0.3333, 0.0, 0.1587], ["Si", 0.1667, 0.1667, 0.1587], ["Si", 0.3333, 0.5, 0.1587], ["Si", 0.5, 0.8333, 0.1587], ["Si", 0.5, 0.3333, 0.1587], ["Si", 0.6667, 0.6667, 0.1587], ["Si", 0.8333, 0.0, 0.1587], ["Si", 0.6667, 0.1667, 0.1587], ["Si", 0.8333, 0.5, 0.1587], ["Si", 0.0, 0.8333, 0.1587], ["Si", 0.0, 0.3333, 0.1587], ["C", 1.0, 0.5, 0.1719], ["C", 0.1667, 0.8333, 0.1719], ["C", 0.0, 0.0, 0.1719], ["C", 0.1667, 0.3333, 0.1719], ["C", 0.3333, 0.6667, 0.1719], ["C", 0.3333, 0.1667, 0.1719], ["C", 0.5, 0.5, 0.1719], ["C", 0.6667, 0.8333, 0.1719], ["C", 0.5, 1.0, 0.1719], ["C", 0.6667, 0.3333, 0.1719], ["C", 0.8333, 0.6667, 0.1719], ["C", 0.8333, 0.1667, 0.1719], ["Si", 1.0, 0.5, 0.2117], ["Si", 0.1667, 0.8333, 0.2117], ["Si", 0.0, 0.0, 0.2117], ["Si", 0.1667, 0.3333, 0.2117], ["Si", 0.3333, 0.6667, 0.2117], ["Si", 0.3333, 0.1667, 0.2117], ["Si", 0.5, 0.5, 0.2117], ["Si", 0.6667, 0.8333, 0.2117], ["Si", 0.5, 1.0, 0.2117], ["Si", 0.6667, 0.3333, 0.2117], ["Si", 0.8333, 0.6667, 0.2117], ["Si", 0.8333, 0.1667, 0.2117], ["C", 0.1667, 0.6667, 0.2249], ["C", 0.3333, 0.0, 0.2249], ["C", 0.1667, 0.1667, 0.2249], ["C", 0.3333, 0.5, 0.2249], ["C", 0.5, 0.8333, 0.2249], ["C", 0.5, 0.3333, 0.2249], ["C", 0.6667, 0.6667, 0.2249], ["C", 0.8333, 0.0, 0.2249], ["C", 0.6667, 0.1667, 0.2249], ["C", 0.8333, 0.5, 0.2249], ["C", 0.0, 0.8333, 0.2249], ["C", 0.0, 0.3333, 0.2249], ["H", 0.1667, 0.6667, 0.2474], ["H", 0.3333, 0.0, 0.2474], ["H", 0.1667, 0.1667, 0.2474], ["H", 0.3333, 0.5, 0.2474], ["H", 0.5, 0.8333, 0.2474], ["H", 0.5, 0.3333, 0.2474], ["H", 0.6667, 0.6667, 0.2474], ["H", 0.8333, 0.0, 0.2474], ["H", 0.6667, 0.1667, 0.2474], ["H", 0.8333, 0.5, 0.2474], ["H", 0.0, 0.8333, 0.2474], ["H", 0.0, 0.3333, 0.2474], ["Al", 0.3917, 0.6625, 0.8064], ["O", 0.8464, 0.67, 0.6111], ["O", 0.0256, 0.2405, 0.8819], ["O", 0.161, 0.8298, 0.6067], ["O", 0.8017, 0.6819, 0.8414], ["Al", 0.7757, 0.1781, 0.7635], ["Pr", 0.3036, 0.0371, 0.928], ["O", 0.1659, 0.8361, 0.9642], ["O", 0.0458, 0.9431, 0.8391], ["O", 0.1112, 0.0358, 0.9058], ["O", 0.0402, 0.6939, 0.8725], ["O", 0.9262, 0.4193, 0.6742], ["Pr", 0.909, 0.9909, 0.8747], ["O", 0.793, 0.8747, 0.9172], ["O", 0.9509, 0.325, 0.7701], ["Pr", 0.5359, 0.8456, 0.929], ["Pr", 0.0828, 0.6445, 0.9307], ["O", 0.3992, 0.8354, 0.8078], ["O", 0.8419, 0.463, 0.9126], ["O", 0.286, 0.5828, 0.7755], ["O", 0.3015, 0.3543, 0.9206], ["O", 0.0985, 0.2951, 0.6676], ["Pr", 0.2767, 0.757, 0.8654], ["Pr", 0.1607, 0.3343, 0.7892], ["O", 0.4653, 0.0084, 0.8666], ["Pr", 0.9496, 0.037, 0.6542], ["O", 0.6808, 0.4604, 0.6732], ["O", 0.2166, 0.3192, 0.7423], ["O", 0.0894, 0.7235, 0.8161], ["O", 0.3373, 0.6761, 0.6094], ["O", 0.7382, 0.0257, 0.6753], ["Al", 0.8288, 0.8415, 0.9511], ["Pr", 0.2991, 0.9713, 0.6461], ["Pr", 0.6388, 0.6279, 0.6481], ["O", 0.7863, 0.0059, 0.8333], ["Pr", 0.5983, 0.3, 0.7125], ["O", 0.6033, 0.6071, 0.7341], ["Pr", 0.1485, 0.0583, 0.7398], ["O", 0.5575, 0.6654, 0.8077], ["O", 0.004, 0.5194, 0.6103], ["Al", 0.3477, 0.5006, 0.9462], ["O", 0.729, 0.188, 0.728], ["Al", 0.1893, 0.0871, 0.8196], ["O", 0.1875, 0.3687, 0.9673], ["O", 0.8298, 0.7897, 0.677], ["Al", 0.5858, 0.1776, 0.8812], ["O", 0.8239, 0.6802, 0.9635], ["O", 0.7589, 0.5753, 0.7862], ["Al", 0.4914, 0.8328, 0.6224], ["Al", 0.554, 0.9565, 0.6822], ["Al", 0.2469, 0.8613, 0.8006], ["O", 0.5148, 0.0145, 0.9629], ["Pr", 0.6055, 0.0655, 0.825], ["O", 0.264, 0.2679, 0.831], ["Pr", 0.3101, 0.306, 0.6451], ["O", 0.7308, 0.1595, 0.8957], ["O", 0.0052, 0.9951, 0.611], ["O", 0.6505, 0.3615, 0.9668], ["O", 0.3374, 0.1554, 0.6111], ["O", 0.4895, 0.5013, 0.9671], ["Al", 0.7562, 0.6224, 0.7512], ["O", 0.2847, 0.565, 0.836], ["Pr", 0.4613, 0.9702, 0.7512], ["Pr", 0.6108, 0.4788, 0.9279], ["Pr", 0.9179, 0.6246, 0.6901], ["O", 0.3929, 0.1232, 0.7332], ["Pr", 0.0417, 0.5865, 0.7628], ["O", 0.3379, 0.6551, 0.9633], ["Pr", 0.7402, 0.2561, 0.6444], ["O", 0.5269, 0.1071, 0.6768], ["O", 0.8637, 0.1587, 0.9669], ["O", 0.1298, 0.5553, 0.721], ["Pr", 0.6207, 0.4855, 0.8219], ["O", 0.6303, 0.1716, 0.7821], ["O", 0.1561, 0.532, 0.8933], ["O", 0.6666, 0.3425, 0.6101], ["O", 0.8897, 0.8104, 0.7495], ["O", 0.4395, 0.8284, 0.6571], ["O", 0.1747, 0.3528, 0.6116], ["O", 0.5254, 0.2418, 0.9089], ["Pr", 0.3648, 0.5593, 0.7231], ["O", 0.4032, 0.5285, 0.6731], ["Pr", 0.9844, 0.2943, 0.7097], ["O", 0.9763, 0.4732, 0.9657], ["Pr", 0.1692, 0.5235, 0.6489], ["O", 0.1938, 0.0797, 0.6675], ["O", 0.4783, 0.6177, 0.9184], ["Pr", 0.0674, 0.1842, 0.9341], ["O", 0.7398, 0.9958, 0.7673], ["O", 0.499, 0.9925, 0.6099], ["O", 0.6757, 0.8338, 0.9676], ["O", 0.4915, 0.4909, 0.611], ["O", 0.0893, 0.7131, 0.6548], ["Al", 0.9894, 0.7541, 0.8428], ["Pr", 0.7471, 0.2501, 0.9416], ["O", 0.8209, 0.5176, 0.7339], ["Pr", 0.2653, 0.4016, 0.8742], ["O", 0.6697, 0.2981, 0.8518], ["Pr", 0.9187, 0.4001, 0.8738], ["O", 0.5067, 0.854, 0.7142], ["O", 0.2141, 0.8427, 0.7643], ["O", 0.3173, 0.1715, 0.9657], ["O", 0.9865, 0.9829, 0.9666], ["O", 0.6464, 0.8242, 0.612], ["O", 0.0916, 0.0823, 0.7881], ["Al", 0.0098, 0.6818, 0.6216], ["O", 0.8382, 0.1654, 0.6123], ["Pr", 0.8163, 0.8705, 0.799], ["Pr", 0.7527, 0.8808, 0.7188], ["O", 0.9773, 0.0719, 0.7132], ["O", 0.3159, 0.8254, 0.9127], ["O", 0.3182, 0.0372, 0.8122]]}, "structure_after_r2scan": {"lattice_angstrom": [[9.228, 5.328, 0.0], [-9.228, 5.328, 0.0], [0.0, 0.0, 47.585]], "sites_fractional": [["Si", 0.9991, 0.4982, 0.5751], ["Si", 0.1676, 0.8337, 0.5727], ["Si", 0.0019, 0.9992, 0.5774], ["Si", 0.1676, 0.3352, 0.5771], ["Si", 0.3311, 0.6635, 0.5744], ["Si", 0.3346, 0.1633, 0.5768], ["Si", 0.4961, 0.4939, 0.5765], ["Si", 0.6668, 0.8301, 0.5766], ["Si", 0.5017, 0.0008, 0.5751], ["Si", 0.6657, 0.3338, 0.5765], ["Si", 0.8341, 0.6657, 0.5757], ["Si", 0.8343, 0.1641, 0.5779], ["C", 0.1658, 0.6643, 0.5617], ["C", 0.3354, 0.9997, 0.5621], ["C", 0.1681, 0.1673, 0.564], ["C", 0.3332, 0.4989, 0.5625], ["C", 0.5009, 0.8323, 0.5628], ["C", 0.4987, 0.3306, 0.5628], ["C", 0.6658, 0.6636, 0.564], ["C", 0.8331, 0.9974, 0.564], ["C", 0.6685, 0.1669, 0.5635], ["C", 0.8334, 0.4995, 0.5626], ["C", 0.999, 0.8327, 0.5621], ["C", 0.9996, 0.3317, 0.5636], ["Si", 0.1663, 0.6656, 0.5224], ["Si", 0.3341, 0.0007, 0.5226], ["Si", 0.167, 0.1671, 0.5238], ["Si", 0.3331, 0.4992, 0.523], ["Si", 0.5006, 0.8333, 0.523], ["Si", 0.4993, 0.3326, 0.5233], ["Si", 0.6666, 0.6661, 0.5234], ["Si", 0.8332, 0.9995, 0.5238], ["Si", 0.6672, 0.1668, 0.5235], ["Si", 0.8332, 0.4998, 0.523], ["Si", 0.9991, 0.8333, 0.5228], ["Si", 0.9997, 0.3327, 0.5235], ["C", 0.1667, 0.5, 0.5099], ["C", 0.3333, 0.8333, 0.5099], ["C", 0.1667, 1.0, 0.5099], ["C", 0.3333, 0.3333, 0.5099], ["C", 0.5, 0.6667, 0.5099], ["C", 0.5, 0.1667, 0.5099], ["C", 0.6667, 0.5, 0.5099], ["C", 0.8333, 0.8333, 0.5099], ["C", 0.6667, 1.0, 0.5099], ["C", 0.8333, 0.3333, 0.5099], ["C", 0.0, 0.6667, 0.5099], ["C", 0.0, 0.1667, 0.5099], ["Si", 0.1667, 0.5, 0.4701], ["Si", 0.3333, 0.8333, 0.4701], ["Si", 0.1667, 1.0, 0.4701], ["Si", 0.3333, 0.3333, 0.4701], ["Si", 0.5, 0.6667, 0.4701], ["Si", 0.5, 0.1667, 0.4701], ["Si", 0.6667, 0.5, 0.4701], ["Si", 0.8333, 0.8333, 0.4701], ["Si", 0.6667, 1.0, 0.4701], ["Si", 0.8333, 0.3333, 0.4701], ["Si", 0.0, 0.6667, 0.4701], ["Si", 0.0, 0.1667, 0.4701], ["C", 0.1667, 0.6667, 0.4568], ["C", 0.3333, 0.0, 0.4568], ["C", 0.1667, 0.1667, 0.4568], ["C", 0.3333, 0.5, 0.4568], ["C", 0.5, 0.8333, 0.4568], ["C", 0.5, 0.3333, 0.4568], ["C", 0.6667, 0.6667, 0.4568], ["C", 0.8333, 0.0, 0.4568], ["C", 0.6667, 0.1667, 0.4568], ["C", 0.8333, 0.5, 0.4568], ["C", 0.0, 0.8333, 0.4568], ["C", 0.0, 0.3333, 0.4568], ["Si", 0.1667, 0.6667, 0.4171], ["Si", 0.3333, 0.0, 0.4171], ["Si", 0.1667, 0.1667, 0.4171], ["Si", 0.3333, 0.5, 0.4171], ["Si", 0.5, 0.8333, 0.4171], ["Si", 0.5, 0.3333, 0.4171], ["Si", 0.6667, 0.6667, 0.4171], ["Si", 0.8333, 0.0, 0.4171], ["Si", 0.6667, 0.1667, 0.4171], ["Si", 0.8333, 0.5, 0.4171], ["Si", 0.0, 0.8333, 0.4171], ["Si", 0.0, 0.3333, 0.4171], ["C", 1.0, 0.5, 0.404], ["C", 0.1667, 0.8333, 0.404], ["C", 0.0, 0.0, 0.404], ["C", 0.1667, 0.3333, 0.404], ["C", 0.3333, 0.6667, 0.404], ["C", 0.3333, 0.1667, 0.404], ["C", 0.5, 0.5, 0.404], ["C", 0.6667, 0.8333, 0.404], ["C", 0.5, 1.0, 0.404], ["C", 0.6667, 0.3333, 0.404], ["C", 0.8333, 0.6667, 0.404], ["C", 0.8333, 0.1667, 0.404], ["Si", 1.0, 0.5, 0.3642], ["Si", 0.1667, 0.8333, 0.3642], ["Si", 0.0, 0.0, 0.3642], ["Si", 0.1667, 0.3333, 0.3642], ["Si", 0.3333, 0.6667, 0.3642], ["Si", 0.3333, 0.1667, 0.3642], ["Si", 0.5, 0.5, 0.3642], ["Si", 0.6667, 0.8333, 0.3642], ["Si", 0.5, 1.0, 0.3642], ["Si", 0.6667, 0.3333, 0.3642], ["Si", 0.8333, 0.6667, 0.3642], ["Si", 0.8333, 0.1667, 0.3642], ["C", 0.1667, 0.6667, 0.351], ["C", 0.3333, 0.0, 0.351], ["C", 0.1667, 0.1667, 0.351], ["C", 0.3333, 0.5, 0.351], ["C", 0.5, 0.8333, 0.351], ["C", 0.5, 0.3333, 0.351], ["C", 0.6667, 0.6667, 0.351], ["C", 0.8333, 0.0, 0.351], ["C", 0.6667, 0.1667, 0.351], ["C", 0.8333, 0.5, 0.351], ["C", 0.0, 0.8333, 0.351], ["C", 0.0, 0.3333, 0.351], ["H", 0.1667, 0.6667, 0.3285], ["H", 0.3333, 0.0, 0.3285], ["H", 0.1667, 0.1667, 0.3285], ["H", 0.3333, 0.5, 0.3285], ["H", 0.5, 0.8333, 0.3285], ["H", 0.5, 0.3333, 0.3285], ["H", 0.6667, 0.6667, 0.3285], ["H", 0.8333, 0.0, 0.3285], ["H", 0.6667, 0.1667, 0.3285], ["H", 0.8333, 0.5, 0.3285], ["H", 0.0, 0.8333, 0.3285], ["H", 0.0, 0.3333, 0.3285], ["Si", 0.9947, 0.4947, 0.9991], ["Si", 0.1666, 0.834, 0.9981], ["Si", 0.9981, 0.9973, 0.0014], ["Si", 0.1699, 0.3414, 0.0012], ["Si", 0.3333, 0.666, 0.9985], ["Si", 0.3279, 0.1674, 0.9993], ["Si", 0.4976, 0.4999, 0.0017], ["Si", 0.6649, 0.8328, 0.002], ["Si", 0.5027, 0.0051, 0.9975], ["Si", 0.6608, 0.3391, 0.0008], ["Si", 0.8314, 0.6676, 0.999], ["Si", 0.8419, 0.1652, 0.0004], ["C", 0.1651, 0.6652, 0.0112], ["C", 0.3341, 0.0014, 0.0116], ["C", 0.163, 0.1682, 0.013], ["C", 0.3349, 0.5045, 0.0144], ["C", 0.4979, 0.8357, 0.012], ["C", 0.4943, 0.3321, 0.0141], ["C", 0.6663, 0.6661, 0.0137], ["C", 0.8324, 0.9977, 0.0145], ["C", 0.6707, 0.171, 0.0111], ["C", 0.8319, 0.5024, 0.0126], ["C", 1.0, 0.8315, 0.0128], ["C", 0.0009, 0.3345, 0.0139], ["Si", 0.1665, 0.6662, 0.0519], ["Si", 0.3337, 0.0, 0.052], ["Si", 0.1659, 0.1669, 0.0528], ["Si", 0.3335, 0.5011, 0.0534], ["Si", 0.4988, 0.8336, 0.0524], ["Si", 0.4985, 0.3326, 0.0532], ["Si", 0.667, 0.6663, 0.0532], ["Si", 0.8334, 0.9998, 0.0535], ["Si", 0.6674, 0.1674, 0.0521], ["Si", 0.8334, 0.5011, 0.0526], ["Si", 0.9999, 0.8323, 0.0527], ["Si", 0.0002, 0.3336, 0.0531], ["C", 0.1667, 0.5, 0.066], ["C", 0.3333, 0.8333, 0.066], ["C", 0.1667, 1.0, 0.066], ["C", 0.3333, 0.3333, 0.066], ["C", 0.5, 0.6667, 0.066], ["C", 0.5, 0.1667, 0.066], ["C", 0.6667, 0.5, 0.066], ["C", 0.8333, 0.8333, 0.066], ["C", 0.6667, 1.0, 0.066], ["C", 0.8333, 0.3333, 0.066], ["C", 0.0, 0.6667, 0.066], ["C", 0.0, 0.1667, 0.066], ["Si", 0.1667, 0.5, 0.1058], ["Si", 0.3333, 0.8333, 0.1058], ["Si", 0.1667, 1.0, 0.1058], ["Si", 0.3333, 0.3333, 0.1058], ["Si", 0.5, 0.6667, 0.1058], ["Si", 0.5, 0.1667, 0.1058], ["Si", 0.6667, 0.5, 0.1058], ["Si", 0.8333, 0.8333, 0.1058], ["Si", 0.6667, 1.0, 0.1058], ["Si", 0.8333, 0.3333, 0.1058], ["Si", 0.0, 0.6667, 0.1058], ["Si", 0.0, 0.1667, 0.1058], ["C", 0.1667, 0.6667, 0.1191], ["C", 0.3333, 0.0, 0.1191], ["C", 0.1667, 0.1667, 0.1191], ["C", 0.3333, 0.5, 0.1191], ["C", 0.5, 0.8333, 0.1191], ["C", 0.5, 0.3333, 0.1191], ["C", 0.6667, 0.6667, 0.1191], ["C", 0.8333, 0.0, 0.1191], ["C", 0.6667, 0.1667, 0.1191], ["C", 0.8333, 0.5, 0.1191], ["C", 0.0, 0.8333, 0.1191], ["C", 0.0, 0.3333, 0.1191], ["Si", 0.1667, 0.6667, 0.1587], ["Si", 0.3333, 0.0, 0.1587], ["Si", 0.1667, 0.1667, 0.1587], ["Si", 0.3333, 0.5, 0.1587], ["Si", 0.5, 0.8333, 0.1587], ["Si", 0.5, 0.3333, 0.1587], ["Si", 0.6667, 0.6667, 0.1587], ["Si", 0.8333, 0.0, 0.1587], ["Si", 0.6667, 0.1667, 0.1587], ["Si", 0.8333, 0.5, 0.1587], ["Si", 0.0, 0.8333, 0.1587], ["Si", 0.0, 0.3333, 0.1587], ["C", 1.0, 0.5, 0.1719], ["C", 0.1667, 0.8333, 0.1719], ["C", 0.0, 0.0, 0.1719], ["C", 0.1667, 0.3333, 0.1719], ["C", 0.3333, 0.6667, 0.1719], ["C", 0.3333, 0.1667, 0.1719], ["C", 0.5, 0.5, 0.1719], ["C", 0.6667, 0.8333, 0.1719], ["C", 0.5, 1.0, 0.1719], ["C", 0.6667, 0.3333, 0.1719], ["C", 0.8333, 0.6667, 0.1719], ["C", 0.8333, 0.1667, 0.1719], ["Si", 1.0, 0.5, 0.2117], ["Si", 0.1667, 0.8333, 0.2117], ["Si", 0.0, 0.0, 0.2117], ["Si", 0.1667, 0.3333, 0.2117], ["Si", 0.3333, 0.6667, 0.2117], ["Si", 0.3333, 0.1667, 0.2117], ["Si", 0.5, 0.5, 0.2117], ["Si", 0.6667, 0.8333, 0.2117], ["Si", 0.5, 1.0, 0.2117], ["Si", 0.6667, 0.3333, 0.2117], ["Si", 0.8333, 0.6667, 0.2117], ["Si", 0.8333, 0.1667, 0.2117], ["C", 0.1667, 0.6667, 0.2249], ["C", 0.3333, 0.0, 0.2249], ["C", 0.1667, 0.1667, 0.2249], ["C", 0.3333, 0.5, 0.2249], ["C", 0.5, 0.8333, 0.2249], ["C", 0.5, 0.3333, 0.2249], ["C", 0.6667, 0.6667, 0.2249], ["C", 0.8333, 0.0, 0.2249], ["C", 0.6667, 0.1667, 0.2249], ["C", 0.8333, 0.5, 0.2249], ["C", 0.0, 0.8333, 0.2249], ["C", 0.0, 0.3333, 0.2249], ["H", 0.1667, 0.6667, 0.2474], ["H", 0.3333, 0.0, 0.2474], ["H", 0.1667, 0.1667, 0.2474], ["H", 0.3333, 0.5, 0.2474], ["H", 0.5, 0.8333, 0.2474], ["H", 0.5, 0.3333, 0.2474], ["H", 0.6667, 0.6667, 0.2474], ["H", 0.8333, 0.0, 0.2474], ["H", 0.6667, 0.1667, 0.2474], ["H", 0.8333, 0.5, 0.2474], ["H", 0.0, 0.8333, 0.2474], ["H", 0.0, 0.3333, 0.2474], ["Al", 0.4036, 0.656, 0.8087], ["O", 0.8473, 0.6674, 0.6113], ["O", 0.0209, 0.2317, 0.885], ["O", 0.1604, 0.8261, 0.607], ["O", 0.8083, 0.6713, 0.8416], ["Al", 0.7863, 0.1569, 0.7629], ["Pr", 0.3093, 0.0341, 0.9289], ["O", 0.1649, 0.834, 0.9637], ["O", 0.0433, 0.9325, 0.8387], ["O", 0.1153, 0.027, 0.9063], ["O", 0.0389, 0.6932, 0.8761], ["O", 0.9268, 0.4096, 0.6738], ["Pr", 0.9183, 0.9869, 0.8757], ["O", 0.7941, 0.8805, 0.9172], ["O", 0.9613, 0.3057, 0.7688], ["Pr", 0.5351, 0.8426, 0.9298], ["Pr", 0.0769, 0.646, 0.9301], ["O", 0.4169, 0.8334, 0.8068], ["O", 0.835, 0.4626, 0.9135], ["O", 0.277, 0.5651, 0.781], ["O", 0.3072, 0.3534, 0.9209], ["O", 0.1006, 0.2866, 0.6668], ["Pr", 0.2772, 0.7516, 0.8668], ["Pr", 0.1719, 0.3146, 0.7852], ["O", 0.4688, 0.0018, 0.8667], ["Pr", 0.9558, 0.0263, 0.6556], ["O", 0.6801, 0.4478, 0.6733], ["O", 0.2478, 0.3084, 0.7409], ["O", 0.1099, 0.718, 0.8211], ["O", 0.3342, 0.6729, 0.6094], ["O", 0.7422, 0.008, 0.6758], ["Al", 0.8263, 0.8401, 0.9509], ["Pr", 0.304, 0.9639, 0.6453], ["Pr", 0.6418, 0.614, 0.6466], ["O", 0.7853, 0.9896, 0.834], ["Pr", 0.6078, 0.2786, 0.7122], ["O", 0.6231, 0.606, 0.7341], ["Pr", 0.1552, 0.0377, 0.7381], ["O", 0.5668, 0.6534, 0.8057], ["O", 0.0045, 0.5175, 0.6104], ["Al", 0.3497, 0.5005, 0.9462], ["O", 0.7373, 0.1662, 0.7276], ["Al", 0.1894, 0.0742, 0.8189], ["O", 0.1885, 0.3697, 0.967], ["O", 0.8323, 0.7809, 0.6754], ["Al", 0.5831, 0.1744, 0.8808], ["O", 0.8222, 0.6789, 0.9631], ["O", 0.7935, 0.5934, 0.785], ["Al", 0.4908, 0.8255, 0.6224], ["Al", 0.5583, 0.9424, 0.6823], ["Al", 0.2561, 0.85, 0.8018], ["O", 0.5175, 0.0157, 0.9625], ["Pr", 0.612, 0.0558, 0.8262], ["O", 0.2519, 0.2556, 0.8296], ["Pr", 0.3057, 0.2971, 0.6438], ["O", 0.7289, 0.1617, 0.8962], ["O", 0.0062, 0.9948, 0.6112], ["O", 0.6453, 0.3544, 0.9667], ["O", 0.3384, 0.149, 0.6112], ["O", 0.4893, 0.5004, 0.9674], ["Al", 0.7782, 0.6142, 0.7491], ["O", 0.329, 0.5882, 0.8422], ["Pr", 0.4697, 0.9504, 0.7526], ["Pr", 0.6064, 0.4716, 0.9288], ["Pr", 0.9117, 0.6171, 0.6904], ["O", 0.4013, 0.0995, 0.7328], ["Pr", 0.0579, 0.5707, 0.762], ["O", 0.3422, 0.656, 0.9633], ["Pr", 0.7394, 0.2486, 0.6438], ["O", 0.536, 0.0964, 0.6758], ["O", 0.8668, 0.1593, 0.9663], ["O", 0.1504, 0.538, 0.7214], ["Pr", 0.6359, 0.4827, 0.8196], ["O", 0.6412, 0.1492, 0.7818], ["O", 0.1531, 0.5259, 0.894], ["O", 0.6679, 0.3419, 0.6103], ["O", 0.9222, 0.7889, 0.7393], ["O", 0.4382, 0.8189, 0.6572], ["O", 0.1741, 0.3526, 0.6115], ["O", 0.5205, 0.2379, 0.9081], ["Pr", 0.3828, 0.5446, 0.72], ["O", 0.4116, 0.518, 0.6721], ["Pr", 0.9895, 0.2867, 0.7089], ["O", 0.9744, 0.4731, 0.9651], ["Pr", 0.1635, 0.5145, 0.6476], ["O", 0.2021, 0.0739, 0.668], ["O", 0.4813, 0.6155, 0.9183], ["Pr", 0.074, 0.1791, 0.9354], ["O", 0.7564, 0.9761, 0.7658], ["O", 0.4993, 0.9872, 0.6103], ["O", 0.6751, 0.8333, 0.9676], ["O", 0.4868, 0.4834, 0.6107], ["O", 0.0903, 0.7093, 0.6556], ["Al", 0.9957, 0.7468, 0.8449], ["Pr", 0.7478, 0.2499, 0.9422], ["O", 0.8266, 0.4912, 0.7338], ["Pr", 0.2627, 0.3974, 0.8754], ["O", 0.6709, 0.2919, 0.8505], ["Pr", 0.9132, 0.391, 0.8763], ["O", 0.5133, 0.8373, 0.7143], ["O", 0.2213, 0.8233, 0.7655], ["O", 0.3108, 0.1687, 0.9655], ["O", 0.9836, 0.9797, 0.9667], ["O", 0.6446, 0.8158, 0.6121], ["O", 0.0922, 0.0567, 0.7862], ["Al", 0.0107, 0.6794, 0.6223], ["O", 0.8369, 0.163, 0.6121], ["Pr", 0.8237, 0.8581, 0.8007], ["Pr", 0.7641, 0.8727, 0.7183], ["O", 0.988, 0.0677, 0.7127], ["O", 0.317, 0.8235, 0.9136], ["O", 0.3208, 0.0265, 0.8125]]}, "definitions": "The barrier for holes is the channel's valence edge less the insulator's, and that for electrons is the insulator's conduction edge less the channel's. By our own rule, the glass's valence edge passes over one filled level for every 20 anions, which in oxides usually puts it 0.2 to 0.7 eV under the highest, and with nitrogen can put it further. Its conduction edge passes over up to as many empty levels that are spread over fewer than ten atoms.", "run_times": ["r²SCAN and HSE06 on the channel's crystal in our DFT code (8 atoms): 8 s on 16 vCPUs (Intel Xeon).", "melt, quench and vibrations of the glass with PET-MAD, 6 runs (100 atoms): 1,704 to 2,248 s each on 4 vCPUs (AMD EPYC).", "r²SCAN relaxation of the glass in our DFT code, 6 runs (100 atoms): 174 to 504 s each on 16 vCPUs (AMD EPYC).", "levels of the glass in our DFT code, once with HSE06 and twice with dielectric-dependent PBE0, 6 runs (100 atoms): 369 to 970 s each on 16 vCPUs (AMD EPYC, Intel Xeon).", "melt and quench of the insulator on the channel with PET-MAD, 10 runs (280 atoms): 522 to 3,411 s each on 16 vCPUs (AMD EPYC, Intel Xeon).", "r²SCAN relaxation of the stack in our DFT code, 10 runs (376 atoms): 216 to 668 s each on 16 vCPUs (AMD EPYC, Intel Xeon)."]}